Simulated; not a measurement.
{"formula": "Hf3ZrO8", "space_group": "I-42m", "property": "band gap's change with temperature", "method": {"name": "the non-adiabatic theory of Allen, Heine and Cardona, with r²SCAN's electrons and harmonic phonons from displaced atoms in a supercell, and a learned potential's thermal expansion", "program": "VASP 6.6.1, with our DFT code for the Born charges, the electronic permittivity and the expansion's effect on the gap; UPET 0.3.1 for the learned potentials; phonopy 4.13.0 to test the phonons; and our own scripts for the force constants, the longest polar waves, Fröhlich's estimate and the expansion", "known_error": "In our tests on tetrahedral group IV, III–V and II–VI semiconductors, 12 slopes near 300 K were typically 12% off measurement, mostly too gentle, and 15 zero-point shifts 40% off (most against the values in Miglio et al., arXiv:2011.12765), mostly too large in size, but other crystals may err far more: in LiH the method missed nearly all of the gap's measured fall from 0 to 300 K."}, "notes": ["Each shift, and each change of the cell, is from the static crystal, whose atoms are at rest. A band edge's shift is positive upward in energy. The edges' wave vectors are the ground state's, and a real or warm crystal may order its valleys otherwise. Excitons, spin–orbit coupling and the phonons' anharmonicity are left out.", "The thermal expansion is by the quasi-harmonic approximation to first order, in the learned potential PET-OMAD, on a structure that the potential relaxed and DFT didn't. Its strains are put on the cell that is given, and DFT gives their effect on the gap.", "Such potentials' expansions are typically 10 to 20% off measurement, and sometimes far more, and they often err on which axis expands more.", "The phonons were calculated in one supercell, of 96 atoms and with one wave vector for its electrons, and interpolated to a mesh of 16×16×16, with a correction for longer polar waves.", "A broadening of the levels by 20 meV leaves the polar phonons' part of the slope unsure by about 20%, and usually too steep.", "The interpolation has the atoms' dipoles but not their quadrupoles, which overstates the piezoelectric coupling to sound, and can steepen the gap's fall by a few hundredths of a meV/K.", "With Hf, spin–orbit coupling can change an edge and its shift.", "Fröhlich's binding, αħω, is what the field of the polar phonons alone would give a carrier at its band edge, and is only for comparison. Its mass is the square of the mean of √m over directions and over the edge's bands, a polar phonon's energy from the edge.", "A band edge's k is in the reciprocal vectors of the cell that is given.", "The gap at 300 K is the ground state's gap without spin–orbit coupling plus the shift, so it has that gap's error.", "The remaining notes are on the crystal's structure and ground state.", "The gap in r²SCAN is typically 20 to 30% too narrow, by our tests."], "caution": "Some of these results are doubtful; see the notes after them.", "values": {"slope_at_300_K_meV_per_K": -0.58, "zero_point_shift_meV": -455, "shift_at_300_K_meV": -546, "change_from_0_to_300_K_meV": -91, "band_gap_at_300_K_in_r²SCAN_eV": 4.49, "by_vibrations_at_a_fixed_lattice": {"slope_at_300_K_meV_per_K": -0.55, "zero_point_shift_meV": -443, "shift_at_300_K_meV": -530}, "by_thermal_expansion": {"slope_at_300_K_meV_per_K": -0.03, "zero_point_shift_meV": -11, "shift_at_300_K_meV": -16}, "valence_edge_at_a_fixed_lattice": {"at": "the zone-boundary point k = (0, 0, 1)", "slope_at_300_K_meV_per_K": 0.43, "zero_point_shift_meV": 250, "shift_at_300_K_meV": 325}, "conduction_edge_at_a_fixed_lattice": {"at": "Γ", "slope_at_300_K_meV_per_K": -0.12, "zero_point_shift_meV": -194, "shift_at_300_K_meV": -205}, "frohlich_coupling": {"hole": 3.9, "electron": 3.0}, "frohlich_binding_meV": {"hole": 240, "electron": 182}, "frohlich_mass_m_e": {"hole": 1.7, "electron": 1.0}, "mean_electronic_permittivity": 4.8, "mean_static_permittivity": null, "mean_polar_phonon_meV": 62, "mean_phonon_meV": 45, "rms_displacement_along_one_axis_pm": {"O": {"0 K": 5.5, "300 K": 8.5}, "Zr": {"0 K": 3.3, "300 K": 6.7}, "Hf": {"0 K": 2.9, "300 K": 6.8}}, "volume_change_in_a_learned_potential_percent": {"0 K": 0.7, "300 K": 1.39}, "axes_change_at_300_K_in_a_learned_potential_percent": {"a": 0.42, "c": 0.55}}, "structure": {"cell": {"a": 5.067, "c": 10.419}, "sites": [["Hf", "2a", 0, 0, 0], ["Hf", "4d", 0, 0.5, 0.25], ["Zr", "2b", 0, 0, 0.5], ["O", "8i", 0.2487, 0.2487, 0.0985], ["O", "8i", 0.2498, 0.2498, 0.3478]], "relaxed_in": "r²SCAN", "starting_structure": "an ordered model of a disordered alloy, made by putting other elements into a structure from the Materials Project or the Crystallography Open Database and relaxing it with the learned potential PET-OMat"}, "ground_state": {"method": "r²SCAN", "program": "our DFT code", "energy_above_hull_meV_per_atom": 43, "band_gap_eV": 5.04, "band_gap_with_spin_orbit_eV": 5.04, "magnetic_order": "none"}, "notes_on_the_results": {"notes": ["A second learned potential, PET-MAD, gives its own expansion, likewise of a structure that it relaxed, which moves the gap by −12 meV at 0 K and −21 meV at 300 K, with a slope of −0.046 meV/K.", "Halving that mesh moves the shifts at 0 and 300 K by 16 and 3 meV, and the slope by 0.04 meV/K.", "Another valley lies close to the valence edge, and may shift differently.", "In VASP's runs for the vibrations, the gap between the wave vectors of the ground state's edges is 5.00 eV before any shift.", "The static permittivity comes out at about 73, but a soft vibration makes it too large to be sure of, so it isn't among the values."]}, "run_times": {"this_property": ["Our DFT code, r²SCAN single point, 8 runs (12 atoms): from 8 s (75 k-points) to 20 s (288 k-points) on 4 vCPUs (AMD EPYC), summing to 2.2 min.", "Our DFT code, r²SCAN DFPT permittivity and Born charges with their ground state (12 atoms, 75 k-points, 75-point k-mesh for the density and further k-points of its own for the field's response): 15 s on 4 vCPUs (AMD EPYC).", "The learned potential PET-OMAD, relaxation, and quasi-harmonic phonons in supercells (12-atom unit cell): 54 s on 4 vCPUs (Intel Xeon).", "Our DFT code, r²SCAN single point with band energies, 12 runs (12 atoms, 75 k-points): from 6 s to 11 s (both of those: bands at 21 k-points) on 4 vCPUs (AMD EPYC), summing to 1.7 min.", "The learned potential PET-MAD, relaxation, and quasi-harmonic phonons in supercells (12-atom unit cell): 85 s on 4 vCPUs (Intel Xeon)."]}}